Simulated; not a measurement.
{"film": "amorphous In–Ga–Zn oxide (In:Ga:Zn = 1:3:2)", "defect": "an oxygen vacancy", "method": "Plane-wave PAW DFT in VASP 6.6.1, with the potentials In_d, Ga_d_GW, Zn, O and H, at 450 eV, in a periodic amorphous cell of about 72 metal atoms, made self-consistent at the one k-point (¼, ¼, ¼). Each run begins with a rough one in PBEsol, which in a charged cell gives a BRMIX warning, as it starts from neutral atoms. Every run is a single point at a structure that r²SCAN relaxed in our DFT code, in a cell that a learned potential had quenched. A defect's structure is a minimum from a search about one site. It needn't be the lowest there, nor its charge the stable one. The cell has one defect for about 100 O, and a uniform background cancels any charge. Its O are matched to the perfect film's by the least movement, which also names any vacant site, and a distance from the defect is from the nearest of that site and its H. r²SCAN and LAK are meta-GGAs, and HSE06 is a screened hybrid. A quadrupole coupling, as NMR sees it, is C_Q = eQV_zz/h, where V_zz is the largest principal value in size of the electric field gradient at the nucleus, with the atoms at rest and no spin. η is that tensor's asymmetry, from 0 to 1, and near 1 the sign of C_Q means little. Q is 2.85783 for ²H, −25.58 for ¹⁷O, 772 for ¹¹⁵In, 107 for ⁷¹Ga and 122 for ⁶⁷Zn, in mb (Pyykkö, Mol. Phys. 116, 1328, 2018), the last good to 8%. The cores are frozen, so their polarisation is left out. The atoms described are any H, any hydroxyl's O, the nearest metal to any H on metal and, where electrons are trapped, the nearby metal or pair of metals whose spheres gain most s electrons in r²SCAN. Beside an H, those must also match the metals that hold the electrons in our DFT code. If that leaves no O or no metal, the most changed one is added, which is that within 4 Å whose 1s level the defect moves most, up or down. In, Ga and Zn count as bonded to O within 2.65, 2.35 and 2.5 Å, and to H within 2.45, 2.2 and 2.25, and H to O within 1.3.", "film's_making": "The film is modelled by 8 cubic, periodic and stoichiometric cells of 168 atoms, with no surface and no hydrogen of their own. A learned potential cooled each from a melt, at 10 K/ps from 1,900 to 700 K, at no pressure. r²SCAN relaxed the cells to zero pressure, though a cube keeps a shear stress of about 1 GPa, and aged them: it put a vacancy (neutral, and +2) or a proton at each O, or a hydride beside each metal atom, relaxed, undid that and relaxed again, and kept any form that was over 0.04 eV lower with no O–O or metal–metal bond. A wider search can still find lower ones. A sputtered or ALD film isn't made so, and its structure may differ.", "known_errors": "Against PySCF's r²SCAN with all electrons in 11 small molecules, the gradients at In, Ga and Zn were on average 10 to 12% too small with the usual potentials, and 2 to 4% with semicore ones, which free the next s and p shells. With either they were about 4% too small at O, and 3% too large at H. In four cells of amorphous InGaZnO₄, semicore potentials raised In's by 10%, Ga's by 9% and Zn's by 4%. No value here is corrected for that. In five defects' cells with the usual potentials, a cutoff of 600 eV or four k-points moved an element's in r²SCAN by under 1% on average. No larger cell was tried, and no second code has repeated a film.", "lab_check": "Against seven measured couplings of Zn, Ga and O in crystalline oxides and hydroxides, r²SCAN's median miss was 20%, which misses our bar of 15%, LAK's 20% and HSE06's 18%. r²SCAN's were 20 to 26% too small at three Ga, 43% at the one Zn, and up to 17% too large at three O. With semicore potentials, which we tried afterwards, its median miss was 18%. We found none at In or H, or in a film.", "series": "Quadrupole couplings: oxygen vacancies in amorphous In–Ga–Zn oxide (In:Ga:Zn = 1:3:2)", "cell": {"name": "cell 3, site 142", "atoms_with_no_defect": "In12 Ga36 Zn24 O96", "side_Å": 12.78, "film's_density_g/cm³": 5.48}, "charge": "+2", "metals_about_the_vacant_site_in_the_perfect_film": "In2GaZn", "atoms_within_4_Å_of_the_defect_or_described_below,_by_their_numbers_in_this_cell,_xyz_in_Å": "the vacant site: 0.00 0.00 0.00; O 115: 0.90 -1.42 -0.88; Ga 28: -0.78 -1.93 -0.31; In 9: 1.83 0.47 -1.31; O 127: -2.26 -0.91 -0.04; O 114: -1.39 2.04 0.44; Zn 48: -2.24 0.83 -0.85; In 11: -0.64 1.05 2.36; O 129: 0.93 2.43 -1.19; O 83: 2.88 0.43 0.50; O 149: -0.49 -2.81 1.26; O 122: -1.95 0.28 -2.69; O 152: 1.02 2.34 2.21; O 125: 1.04 -0.08 3.21; O 102: -2.14 -0.31 2.68; O 95: 1.05 0.51 -3.30; Ga 21: -0.54 3.48 -0.64; O 82: -1.01 -3.06 -1.86; Ga 17: -3.32 -1.17 1.54; In 4: -0.62 1.79 -3.49; Zn 54: -1.74 -1.60 -3.21; In 5: 1.22 -3.21 -2.03; In 6: 1.46 -3.37 1.56", "about_this_form": ["The film doesn't go back once this defect is undone, so its changes include a lasting rearrangement."], "nuclei": [{"nucleus": "¹⁷O of atom 82", "is": "the most changed O within 4 Å", "neighbours_(and_how_many_O_each_metal_has)": "Ga at 1.94 Å (4 O), Ga at 1.94 Å (4 O), Zn at 2.11 Å (4 O), In at 2.24 Å (5 O)", "from_the_defect_Å": 3.72, "in_the_perfect_film": "Ga at 1.82 Å (4 O), Zn at 1.98 Å (5 O), In at 2.05 Å (5 O)", "moved_from_there_Å": 0.8, "in_the_perfect_film_in_r²SCAN": {"C_Q_MHz": 4.57, "η": 0.73}, "C_Q_MHz": {"r²SCAN": -2.38, "LAK": -2.23, "HSE06": -2.46}, "η": {"r²SCAN": 0.49, "LAK": 0.54, "HSE06": 0.54}}, {"nucleus": "⁶⁷Zn of atom 54", "is": "the most changed metal within 4 Å", "neighbours": "O at 1.91, 1.96, 1.97 and 2.11 Å; nearest metal Ga at 3.07 Å", "from_the_defect_Å": 3.98, "in_the_perfect_film": "O at 1.92, 1.98, 2.07, 2.08 and 2.24 Å; nearest metal Ga at 3.02 Å", "moved_from_there_Å": 0.15, "in_the_perfect_film_in_r²SCAN": {"C_Q_MHz": 9.3, "η": 0.72}, "C_Q_MHz": {"r²SCAN": -18.5, "LAK": -18.6, "HSE06": -19.2}, "η": {"r²SCAN": 0.57, "LAK": 0.59, "HSE06": 0.57}}], "other_atoms_within_4_Å": {"columns": "the atom (and its neighbours), its distance from the defect in Å, C_Q in MHz in the perfect film in r²SCAN, the same here in r²SCAN, LAK and HSE06, and η here in r²SCAN", "rows": ["O 115 (In2Ga) 1.90 3.99 4.91 4.61 5.16 0.05", "Ga 28 (4 O) 2.10 10.9 20.8 20.8 21.8 0.55", "In 9 (6 O, was 5 O) 2.30 244 -249 -246 -263 0.96", "O 127 (Ga2Zn) 2.43 3.84 4.96 4.58 5.16 0.62", "O 114 (InGa2Zn) 2.50 -1.96 1.17 1.19 1.25 0.92", "Zn 48 (4 O, was 5 O) 2.53 21.7 30.7 31.1 30.8 0.02", "In 11 (5 O) 2.66 183 428 422 452 0.77", "O 129 (InGa2) 2.86 3.54 4.78 4.49 5.00 0.35", "O 83 (InGaZn) 2.96 5.97 4.24 4.00 4.36 0.47", "O 149 (InGaZn) 3.12 4.73 4.95 4.63 5.13 0.70", "O 122 (InZn3) 3.33 -3.07 -1.82 -1.69 -1.93 0.94", "O 152 (InGaZn) 3.38 4.77 5.50 5.19 5.67 0.34", "O 125 (InGa2) 3.38 4.54 4.35 4.11 4.42 0.27", "O 102 (InGa2) 3.45 4.97 5.13 4.66 5.41 0.53", "O 95 (In2GaZn) 3.50 -2.54 -1.49 -1.37 -1.57 0.82", "Ga 21 (5 O, was 4 O) 3.58 -17.7 -18.7 -18.8 -19.7 0.45", "Ga 17 (4 O, was 5 O) 3.84 -11.1 19.5 19.6 19.9 0.61", "In 4 (5 O) 3.97 -118 -153 -152 -164 0.46", "In 5 (5 O) 3.99 -231 351 344 367 0.57", "In 6 (5 O) 3.99 -258 -285 -282 -302 0.09"]}, "run_times": ["r²SCAN ground state, with core levels and field gradients, in VASP, 2 runs (167 to 168 atoms): 757 to 878 s each on 16 vCPUs (AMD EPYC, Intel Xeon).", "LAK ground state, with core levels and field gradients, in VASP (167 atoms): 656 s on 16 vCPUs (AMD EPYC).", "HSE06 ground state, with core levels and field gradients, in VASP (167 atoms): 3,116 s on 16 vCPUs (Intel Xeon)."]}